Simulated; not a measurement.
{"formula": "YVO4", "space_group": "I4_1/amd", "property": "the gap in a hybrid whose share of exact exchange follows the crystal's screening", "method": {"name": "a dielectric-dependent hybrid, starting from the crystal as relaxed in r²SCAN", "program": "dft", "run_in": "DD-r²SCANH with spin–orbit coupling", "in_general": "DD-r²SCANH is r²SCAN with a share 1/ε∞ of exact exchange at every range. Elements beyond Ni bring spin–orbit coupling, except beside some lanthanides. Zero-point motion, narrowing wide gaps by up to 1 eV, is omitted. Allowing for both, over 39 solids (Riemelmoser et al., 2026, Nat. Commun. 17, 8323) its mean error was 0.1 eV for gaps under 4.5 eV and 0.4 above. HSE06 rivals it only below 2 eV. The DFT code gives the permittivity and the levels, and our own scripts find the band edges among them.", "caveats": ["This hybrid has no fitted number, but its authors chose r²SCAN as its base by agreement with measured band gaps, and this crystal may have been among those compared."]}, "notes": ["The DFT code calculated the crystal as relaxed in r²SCAN, with no atom moved, in the dielectric-dependent hybrid DD-r²SCANH, which here is r²SCAN with 25.2% exact exchange at every range."], "structure": {"origin_choice": 2, "cell": {"a": 7.129, "c": 6.284}, "sites": [["Y", "4a", 0, 0.75, 0.125], ["V", "4b", 0, 0.25, 0.375], ["O", "16h", 0, 0.066, 0.2014]], "relaxed_in": "r²SCAN", "starting_structure": "a measured one from the Crystallography Open Database"}, "values": {"band_gap_by_DD-r²SCANH_in_eV": 5.56, "excess_of_the_least_direct_gap_over_the_band_gap_by_DD-r²SCANH_in_eV": 0, "electronic_permittivity_by_r²SCAN": 3.96}, "notes_on_the_results": {"notes": ["That share is the inverse of the electronic permittivity, which by perturbation theory in r²SCAN is 3.96, the mean of the principal values 3.71, 3.71 and 4.47.", "Band gap in DD-r²SCANH, with spin–orbit coupling: 5.56 eV, direct, at Γ. Without the coupling the band gap is the same."]}, "run_times": {"this_calculation": ["r²SCAN DFPT permittivity and Born charges with their ground state (12 atoms, 4×4×4 k-mesh): 61 s on 4 vCPUs (AMD EPYC).", "r²SCAN-based global hybrid single point with band energies (12 atoms, 32 k-points, bands at 1 k-point): 16 s on 16 vCPUs (Intel Xeon).", "r²SCAN+SOC single point with band energies (12 atoms, 32 k-points, with a search for the band edges over many further k-points): 25 s on 16 vCPUs (AMD EPYC).", "r²SCAN-based global hybrid+SOC single point with band energies (12 atoms, 32 k-points, bands at 1 k-point): 88 s on 16 vCPUs (AMD EPYC).", "Together these used 38 vCPU-minutes."]}}